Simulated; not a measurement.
{"formula": "Ba4Zr3TiO12", "space_group": "I4mm", "property": "a calculation that gave no result", "of": {"calculation": "a search for hops in a learned potential", "settings": {"ion": "O", "by": "interstitial"}}, "method": {"name": "a search for hops in a learned potential, for the crystal as relaxed in r²SCAN", "program": "UPET 0.3.1, and the DFT code"}, "notes": ["The remaining notes are on the crystal's structure and ground state.", "In a wide-gap oxide of Ti, V, Nb, Ta, Mo or W, the gap in r²SCAN is typically 0 to 15% below the measured edge of absorption, by our tests."], "structure": {"cell": {"a": 8.302, "c": 8.323}, "sites": [["Ba", "8c", 0.2495, 0.2495, 0], ["Zr", "2a", 0, 0, 0.2465], ["Zr", "4b", 0, 0.5, 0.2521], ["Ti", "2a", 0, 0, 0.7446], ["O", "2a", 0, 0, -0.0012], ["O", "2a", 0, 0, 0.5141], ["O", "4b", 0, 0.5, 0.0032], ["O", "8d", 0.2421, 0, 0.7533], ["O", "8d", 0.25, 0, 0.2558]], "relaxed_in": "r²SCAN", "starting_structure": "an ordered model of a disordered alloy, made by putting other elements into a structure from the Materials Project or the Crystallography Open Database and relaxing it with the learned potential PET-OMat"}, "ground_state": {"method": "r²SCAN", "program": "dft", "energy_above_hull_meV_per_atom": 10, "magnetic_order": "none"}, "notes_on_the_results": {"notes": ["No barrier is given for interstitial O, since the search in the learned potential failed to reach the saddle of a hop that may decide the barrier, and a second search, in PET-OMat, gave no sound path either. So DFT had no sound path to calculate. The search ran in the learned potential PET-MAD, in a supercell of 80 atoms that repeats every 11.7 Å, with the crystal's lattice held. The interstitial and its saddles were then relaxed again in a cell of 320 atoms (16.6 Å), whose energies are given. The potential has no notion of charge. The interstitial can rest in several forms. Form A is at (0.00, 0.12, 0.05), with 1 Zr at 2.07 Å and 1 O at 1.46 Å. Form B, which is as low, is at (0.00, 0.12, 0.46), with 1 Zr at 2.07 Å and 1 O at 1.46 Å. Form C, which is 0.02 eV higher, is at (0.00, 0.29, 0.87), with 1 Zr at 2.07 Å and 1 O at 1.46 Å. Form D, which is 0.02 eV higher, is at (0.12, 0.29, 0.75), with 1 Zr at 2.06 Å and 1 O at 1.46 Å. Energies are counted from the interstitial's lowest form. The interstitial's lowest hops are one from form A to form A, in which 2 atoms move together, by 1.06 and 1.06 Å, with its saddle at 0.09 eV; one from form B to form B, in which 2 atoms move together, by 1.09 and 1.09 Å, at 0.10 eV; one from form D to form D, in which 2 atoms move together, by 1.07 and 1.07 Å, at 0.12 eV; another from form B to form B, in which 2 atoms move together, by 1.09 and 1.09 Å, at 0.28 eV; another from form A to form A, in which 2 atoms move together, by 1.06 and 1.06 Å, at 0.29 eV. Of 40 candidate hops, 9 were followed to a saddle. As the potential relaxes them, without DFT, the hops that it followed to a saddle cross the crystal in the ab plane at 1.09 eV, which is at best an upper limit. That figure doesn't count as a value. Halfway along, and roughly relaxed by the potential in the smaller cell, 2 hops whose saddles weren't reached lie at 0.17 eV and 0.19 eV. The search broke down there, so that is no result. Their bands had their highest images at 5.93 eV and 2.53 eV when given up, which is no result either. The search was then repeated with PET-OMat as the potential. As the potential relaxes them, without DFT, the hops that it followed to a saddle cross the crystal along c at 0.81 eV, which is at best an upper limit. That figure doesn't count as a value. Halfway along, and roughly relaxed by the potential in the smaller cell, 4 hops whose saddles weren't reached lie at 0.10 eV, 0.15 eV, 0.18 eV and 0.68 eV. The search broke down there, so that is no result. 3 of their bands had their highest images at 31.36 eV, 0.76 eV and 25.24 eV when given up, which is no result either. Every barrier, place, length and energy here, but the perfect crystal's, comes from structures that the learned potential relaxed and DFT didn't. Fixed settings of the search for hops, unless a run says otherwise: BFGS relaxes the defect's forms to 0.015 eV/Å or for 150 steps, whichever comes first. A band starts with 5 to 9 images between its ends, and has springs of 1 eV/Å² and the improved tangent. FIRE moves it to 0.3 eV/Å or for 25 steps, and then, with its top image climbing and looser limits for the others, to 0.04 eV/Å or for 80 steps. A band that passes a resting place is split there. A top image that hasn't settled is then moved on its own, by BFGS. A hop is given up if its ends relax to other places, if over 0.12 eV/Å is left on its top image, or if an atom jumps over 2.2 Å between images. In a larger cell BFGS relaxes each form and saddle to 0.01 eV/Å or for 110 steps, with a saddle kept from moving along its band. Any band still running 120 minutes into the search is stopped, and so is any relaxation at 180 minutes. Within one search, any second potential only recalculates the energies, with no atom moved, and its figures aren't given here."]}, "run_times": {"this_calculation": ["The learned potential PET-MAD, relaxations and nudged elastic bands for an interstitial's hops (81 atoms, at least 9 paths, minima and saddles relaxed again with 321 atoms): 2.1 h on 16 vCPUs (AMD EPYC).", "The learned potential PET-OMat, relaxations and nudged elastic bands for an interstitial's hops (81 atoms, at least 14 paths, minima and saddles relaxed again with 321 atoms): 73 min on 16 vCPUs (Intel Xeon).", "Together these used 53 vCPU-hours."]}}